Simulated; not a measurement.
{"formula": "Tc", "space_group": "P6_3/mmc", "property": "relaxed structure and ground state", "method": {"name": "LAK", "program": "VASP 6.6.1", "in_general": "The crystal is relaxed with density functional theory in VASP, a plane-wave PAW code, using LAK, a meta-GGA functional, with spin. DFT starts from a learned potential's guess (PET-MAD or PET-OMat) where that lies near the starting structure, and from the starting structure too where the guess goes far. A few collinear magnetic orders are tried wherever a moment survives, and the relaxation keeps the starting symmetry unless such an order lowers it. All this is at 0 K, for perfectly ordered crystals, without zero-point energy, spin–orbit coupling, a Hubbard U or long-range dispersion forces. VASP gives the energies, forces and stresses, and our own optimiser moves the atoms and the cell, with the stress corrected for the finite cutoff."}, "notes": ["Technetium has no stable isotope, so this crystal is radioactive."], "values": {"volume_Å3_per_atom": 14.72, "density_g_per_cm3": 11.05, "formation_energy_eV_per_atom": 0.0, "band_gap_eV": 0.0, "magnetic_order": "none"}, "structure": {"cell": {"a": 2.767, "c": 4.44}, "sites": [["Tc", "2c", "1/3", "2/3", 0.25]], "relaxed_in": "LAK", "starting_structure": "a measured one from the Crystallography Open Database", "before_relaxation": {"space_group": "P6_3/mmc", "cell": {"a": 2.74, "c": 4.398}, "sites": [["Tc", "2c", "1/3", "2/3", 0.25]]}}, "measured": ["Measured at an unlisted temperature: a = 2.740 Å and c = 4.398 Å (Trzebiatowski and Rudzinski, Journal of the Less-Common Metals 6, 244, 1964; COD 1541062). The relaxed volume is 3.0% larger."], "notes_on_the_results": {"notes": ["Relaxed Tc: space group P6_3/mmc, 2 atoms in the primitive cell, 14.72 Å³ per atom, 11.05 g/cm³", "Neighbours: Tc has 12 Tc (6 at 2.74 and 6 at 2.77 Å) [anticuboctahedron].", "Formation energy: 0.000 eV per atom, from hcp Tc (space group P6_3/mmc).", "Magnetism: no moments. No lower state came from starting with parallel or opposed spins.", "Band gap (LAK): none, so it is a metal. The density of states at the Fermi level, averaged over about 0.1 eV, is 0.93 per eV per atom."]}, "run_times": {"this_calculation": ["VASP, LAK single point, 6 runs (light settings): from 20 s (2 atoms, 1,764 k-points) to 2.6 min (4 atoms, 882 k-points, spin-polarised) on 4 vCPUs (AMD EPYC), summing to 8.4 min.", "The learned potential PET-OMat, finite-difference Hessian to precondition DFT's relaxation, 2 runs (2 atoms): 9 to 10 s each on 4 vCPUs (AMD EPYC).", "VASP, LAK relaxation (2 atoms, 2,025 k-points, 3 steps): 66 s on 4 vCPUs (AMD EPYC).", "VASP, LAK relaxation (2 atoms, 4,332 k-points, 3 steps): 64 s on 16 vCPUs (AMD EPYC).", "VASP, LAK single point with band energies (2 atoms, 1,764 k-points, bands at 300 k-points): 66 s on 4 vCPUs (AMD EPYC).", "Together these used 61 vCPU-minutes."]}}